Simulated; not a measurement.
{"material": "amorphous Mg₀.₆Zr₀.₄O₁.₄ on 4H-SiC", "family": "amorphous insulators on GaN and silicon carbide", "design": {"channel": "4H-SiC", "host": "Mg", "guest": "Zr", "share": 0.4, "nitrogen": 0}, "what": "one cell of amorphous Mg₀.₆Zr₀.₄O₁.₄", "formula": "Mg28Zr19O66", "method": "Quenched from the melt with the learned potential PET-MAD, which also gave the vibrations, and relaxed with its cell in r²SCAN (our DFT code). The gap with vibrations is from one snapshot, so its difference from the gap at rest is noisy. A gap is at Γ. It passes over one filled level for every 20 anions, and up to as many empty ones that are spread over fewer than ten atoms. The optical permittivity is from r²SCAN in VASP.", "check_against_measurements": {"summary": "Barriers for holes were compared with 18 photoemission values from three groups, mostly of simple oxides on GaN. A change of insulator within one group's values was 0.63 eV off, against 1.03 eV for predicting no change, but among the metal oxides alone it was hardly better than predicting no change. Barriers for electrons failed the same check (1.6 eV off, no better than no change), and oxynitrides, the interface's own dipole and the other properties are unchecked.", "properties": {"barrier for holes": {"bar": "missed, with an error in a change of 0.63 eV, where 0.5 was allowed and predicting no change gives 1.03", "least_change_taken_as_resolved": "0.65 eV"}}, "failed": {"barrier for electrons": "an error in a change of 1.63 eV, against a bar of 0.50 and 1.60 for predicting no change"}}, "known_limit": "Against 12 measured cases on GaN and SiC, ten of this method's conduction edges were within about 0.8 eV, as often high as low. MgO's was about 3 eV too low, and that of an oxide of Al and Ti 1.5 eV too high. So a change in the barrier for electrons between insulators was no better than predicting none.", "caveats": ["By our own rule, a cell is partly crystallised if its cations' strongest Bragg peak is over half a perfect crystal's. Glassy ones have 0.15 to 0.4 of it, and some lie between.", "The hybrid's gaps of these glasses can miss those of real films by about 2 eV either way. Silica's is 9.9 eV against a measured 8.9 (Afanas'ev and Stesmans, 2000), and MgO's barriers on GaN are 2.3 eV for holes and 0.1 for electrons, against a measured 1.2 and 2.8 (Supardan and colleagues, 2019)."], "quench_ps": 14.7, "partly_crystallised": false, "density_g_cm3": 4.071, "optical_permittivity_zz": 3.562, "gap_ev": {"r2scan": 4.054, "hse06": 5.095, "dielectric_dependent_pbe0": 6.123, "dielectric_dependent_pbe0_with_vibrations": 5.811}, "cations": {"Mg": {"anions_around": 5.071, "median_bond_angstrom": 2.058}, "Zr": {"anions_around": 5.842, "median_bond_angstrom": 2.1}}, "largest_force_left_ev_angstrom": 0.026, "structure_from_learned_potential": {"lattice_angstrom": [[11.238, 0.0, 0.0], [0.0, 11.238, 0.0], [0.0, 0.0, 11.238]], "sites_fractional": [["Mg", 0.1037, 0.9179, 0.3676], ["O", 0.3562, 0.9226, 0.999], ["O", 0.8035, 0.7074, 0.3612], ["O", 0.5041, 0.1525, 0.035], ["O", 0.0683, 0.3746, 0.0893], ["Mg", 0.5984, 0.912, 0.6293], ["Mg", 0.7948, 0.7812, 0.1975], ["O", 0.2305, 0.4902, 0.8621], ["O", 0.9057, 0.3865, 0.5998], ["O", 0.6279, 0.7649, 0.1652], ["O", 0.714, 0.5029, 0.7926], ["Mg", 0.9646, 0.9799, 0.6559], ["Zr", 0.3566, 0.243, 0.9938], ["O", 0.4454, 0.5551, 0.7769], ["O", 0.4697, 0.5828, 0.4932], ["O", 0.2964, 0.1625, 0.1542], ["Zr", 0.4802, 0.7914, 0.077], ["Zr", 0.0989, 0.7056, 0.6688], ["O", 0.2562, 0.6224, 0.6302], ["Mg", 0.9933, 0.2487, 0.6719], ["O", 0.6527, 0.4204, 0.4428], ["O", 0.1121, 0.731, 0.8538], ["Mg", 0.9382, 0.5034, 0.1161], ["Mg", 0.0489, 0.4113, 0.4962], ["Zr", 0.2833, 0.4452, 0.6802], ["Zr", 0.2415, 0.2082, 0.4327], ["O", 0.0638, 0.2228, 0.5016], ["O", 0.9481, 0.8398, 0.2819], ["O", 0.285, 0.1318, 0.6032], ["O", 0.5841, 0.9007, 0.9679], ["O", 0.7393, 0.6241, 0.5687], ["Mg", 0.8407, 0.5261, 0.6643], ["Zr", 0.9892, 0.9567, 0.1361], ["O", 0.9697, 0.9585, 0.4831], ["O", 0.009, 0.1093, 0.0581], ["O", 0.0307, 0.5951, 0.5104], ["Mg", 0.4647, 0.1894, 0.2405], ["Mg", 0.2684, 0.9526, 0.562], ["Zr", 0.7345, 0.1507, 0.7509], ["Zr", 0.7394, 0.3899, 0.2715], ["O", 0.1464, 0.3328, 0.7255], ["O", 0.0381, 0.0766, 0.2828], ["O", 0.1504, 0.7493, 0.3732], ["Mg", 0.3042, 0.9841, 0.1636], ["Mg", 0.7593, 0.7445, 0.6916], ["O", 0.3822, 0.8291, 0.2367], ["O", 0.6292, 0.2496, 0.6363], ["Mg", 0.2309, 0.7236, 0.2137], ["Mg", 0.2113, 0.1639, 0.7627], ["Mg", 0.1115, 0.2075, 0.1588], ["Zr", 0.808, 0.8748, 0.4421], ["O", 0.7725, 0.0264, 0.3675], ["Mg", 0.6222, 0.2883, 0.0321], ["O", 0.0845, 0.601, 0.1891], ["O", 0.1851, 0.2251, 0.9332], ["Zr", 0.088, 0.3791, 0.9058], ["Mg", 0.68, 0.0697, 0.227], ["Mg", 0.607, 0.6413, 0.8298], ["O", 0.4845, 0.375, 0.9365], ["Mg", 0.8104, 0.4009, 0.9034], ["O", 0.6433, 0.5422, 0.2586], ["O", 0.3656, 0.8098, 0.5179], ["O", 0.5866, 0.0457, 0.7544], ["O", 0.2346, 0.3976, 0.5147], ["O", 0.9257, 0.6725, 0.7253], ["O", 0.8479, 0.6595, 0.082], ["O", 0.3184, 0.4095, 0.0803], ["O", 0.8296, 0.0356, 0.8557], ["O", 0.5769, 0.7622, 0.7081], ["O", 0.1231, 0.8696, 0.6315], ["O", 0.7895, 0.9596, 0.1291], ["O", 0.8279, 0.266, 0.3747], ["O", 0.1588, 0.3119, 0.302], ["O", 0.6154, 0.8228, 0.4441], ["O", 0.3819, 0.1484, 0.8203], ["Mg", 0.9833, 0.1219, 0.8944], ["O", 0.9571, 0.512, 0.9293], ["Zr", 0.3845, 0.5343, 0.9521], ["Zr", 0.4632, 0.9057, 0.3882], ["Zr", 0.6396, 0.6156, 0.4279], ["O", 0.6924, 0.2699, 0.8725], ["O", 0.9386, 0.2864, 0.8469], ["Zr", 0.7589, 0.9099, 0.9571], ["Zr", 0.9887, 0.6524, 0.3438], ["O", 0.9472, 0.8618, 0.9843], ["O", 0.7862, 0.8984, 0.6213], ["O", 0.4095, 0.2592, 0.3953], ["O", 0.8531, 0.1475, 0.6094], ["O", 0.9034, 0.4888, 0.2929], ["O", 0.2975, 0.5717, 0.2953], ["O", 0.156, 0.8811, 0.1357], ["Mg", 0.4777, 0.0239, 0.9118], ["Mg", 0.2934, 0.6562, 0.4477], ["O", 0.4329, 0.3472, 0.653], ["O", 0.5151, 0.0275, 0.2693], ["Zr", 0.9306, 0.1305, 0.4196], ["O", 0.7644, 0.7515, 0.8695], ["Mg", 0.5722, 0.3923, 0.7744], ["O", 0.0585, 0.0905, 0.746], ["Mg", 0.68, 0.5948, 0.0978], ["Mg", 0.2155, 0.8152, 0.9733], ["Zr", 0.9368, 0.6919, 0.9142], ["Mg", 0.7606, 0.3114, 0.532], ["O", 0.5415, 0.6307, 0.9915], ["O", 0.2582, 0.0164, 0.3926], ["O", 0.7567, 0.42, 0.0782], ["O", 0.6365, 0.2469, 0.2079], ["Mg", 0.4373, 0.6842, 0.6387], ["Zr", 0.4643, 0.1582, 0.6517], ["O", 0.4857, 0.0163, 0.5413], ["Zr", 0.2018, 0.4567, 0.2091], ["Mg", 0.474, 0.4021, 0.476], ["O", 0.3167, 0.6828, 0.0437]]}, "structure_after_r2scan": {"lattice_angstrom": [[11.05, -0.13, 0.046], [-0.13, 11.326, -0.23], [0.046, -0.23, 11.316]], "sites_fractional": [["Mg", 0.1035, 0.9188, 0.3553], ["O", 0.3574, 0.9221, 0.0056], ["O", 0.805, 0.7058, 0.3613], ["O", 0.4995, 0.1566, 0.0357], ["O", 0.0618, 0.373, 0.0887], ["Mg", 0.6, 0.9097, 0.6281], ["Mg", 0.7926, 0.7821, 0.1966], ["O", 0.2278, 0.4966, 0.8638], ["O", 0.9094, 0.3866, 0.5974], ["O", 0.6205, 0.7633, 0.1809], ["O", 0.7147, 0.5032, 0.7938], ["Mg", 0.9697, 0.9757, 0.6515], ["Zr", 0.3509, 0.2414, 0.9932], ["O", 0.4458, 0.5542, 0.779], ["O", 0.468, 0.5818, 0.4953], ["O", 0.2898, 0.1656, 0.1539], ["Zr", 0.4805, 0.7935, 0.0816], ["Zr", 0.1014, 0.706, 0.6728], ["O", 0.2591, 0.6248, 0.6341], ["Mg", 0.9951, 0.2511, 0.6691], ["O", 0.6524, 0.4171, 0.4434], ["O", 0.113, 0.732, 0.8562], ["Mg", 0.9334, 0.5049, 0.1141], ["Mg", 0.054, 0.4084, 0.488], ["Zr", 0.2874, 0.448, 0.682], ["Zr", 0.2427, 0.2053, 0.4271], ["O", 0.068, 0.2233, 0.5021], ["O", 0.9448, 0.8439, 0.2795], ["O", 0.288, 0.1318, 0.5961], ["O", 0.5878, 0.9025, 0.976], ["O", 0.7403, 0.6207, 0.5684], ["Mg", 0.8379, 0.5237, 0.6624], ["Zr", 0.9881, 0.9593, 0.1366], ["O", 0.9758, 0.9628, 0.4795], ["O", 0.0043, 0.1079, 0.0583], ["O", 0.0387, 0.5925, 0.5041], ["Mg", 0.4669, 0.188, 0.2321], ["Mg", 0.2633, 0.952, 0.5536], ["Zr", 0.7404, 0.1523, 0.753], ["Zr", 0.7403, 0.3868, 0.2744], ["O", 0.1507, 0.3331, 0.7269], ["O", 0.0396, 0.081, 0.2825], ["O", 0.1484, 0.7538, 0.3728], ["Mg", 0.307, 0.9869, 0.1734], ["Mg", 0.762, 0.7456, 0.6891], ["O", 0.3795, 0.8286, 0.2392], ["O", 0.6326, 0.249, 0.6425], ["Mg", 0.2309, 0.7219, 0.2148], ["Mg", 0.2124, 0.1667, 0.7558], ["Mg", 0.1036, 0.2105, 0.1626], ["Zr", 0.8111, 0.8751, 0.4399], ["O", 0.7689, 0.0231, 0.3705], ["Mg", 0.6239, 0.2885, 0.0326], ["O", 0.0821, 0.6014, 0.1886], ["O", 0.1781, 0.2238, 0.9286], ["Zr", 0.088, 0.3812, 0.9064], ["Mg", 0.6823, 0.0681, 0.2295], ["Mg", 0.6078, 0.6433, 0.8301], ["O", 0.4798, 0.3737, 0.9351], ["Mg", 0.8085, 0.4041, 0.9025], ["O", 0.6376, 0.5339, 0.2617], ["O", 0.367, 0.8129, 0.5133], ["O", 0.5893, 0.0445, 0.7548], ["O", 0.2444, 0.3985, 0.5162], ["O", 0.9269, 0.6675, 0.7255], ["O", 0.8424, 0.6598, 0.0796], ["O", 0.3127, 0.4104, 0.0782], ["O", 0.8308, 0.0404, 0.8578], ["O", 0.5776, 0.7641, 0.7105], ["O", 0.1226, 0.868, 0.6345], ["O", 0.7899, 0.9578, 0.1296], ["O", 0.8295, 0.2636, 0.3733], ["O", 0.1514, 0.3199, 0.3081], ["O", 0.618, 0.82, 0.4494], ["O", 0.3802, 0.1424, 0.8204], ["Mg", 0.9915, 0.1275, 0.8945], ["O", 0.9589, 0.5125, 0.9302], ["Zr", 0.3841, 0.5333, 0.9543], ["Zr", 0.4702, 0.9037, 0.3862], ["Zr", 0.6388, 0.6132, 0.4288], ["O", 0.6898, 0.2719, 0.8729], ["O", 0.936, 0.2862, 0.8436], ["Zr", 0.7644, 0.913, 0.9544], ["Zr", 0.9891, 0.6521, 0.3454], ["O", 0.9486, 0.8607, 0.9832], ["O", 0.7943, 0.8962, 0.6209], ["O", 0.4097, 0.26, 0.3856], ["O", 0.8512, 0.1493, 0.6044], ["O", 0.9021, 0.4878, 0.2906], ["O", 0.2952, 0.5737, 0.2954], ["O", 0.1544, 0.8822, 0.1437], ["Mg", 0.4794, 0.0212, 0.9149], ["Mg", 0.2885, 0.6573, 0.449], ["O", 0.4332, 0.3434, 0.6548], ["O", 0.5104, 0.0261, 0.2635], ["Zr", 0.9293, 0.1312, 0.422], ["O", 0.7648, 0.7531, 0.8667], ["Mg", 0.5729, 0.3891, 0.7762], ["O", 0.0565, 0.0945, 0.7397], ["Mg", 0.6737, 0.5895, 0.1043], ["Mg", 0.2152, 0.814, 0.9811], ["Zr", 0.934, 0.6894, 0.9137], ["Mg", 0.7588, 0.3092, 0.5314], ["O", 0.5433, 0.6329, 0.993], ["O", 0.2599, 0.0164, 0.3857], ["O", 0.7551, 0.4205, 0.0785], ["O", 0.6434, 0.2408, 0.2043], ["Mg", 0.4375, 0.6848, 0.6397], ["Zr", 0.4673, 0.1553, 0.6543], ["O", 0.4943, 0.0179, 0.5378], ["Zr", 0.1963, 0.4568, 0.2093], ["Mg", 0.467, 0.4015, 0.4766], ["O", 0.3155, 0.6834, 0.0466]]}, "run_times": ["r²SCAN and HSE06 on the channel's crystal in our DFT code (8 atoms): 8 s on 16 vCPUs (Intel Xeon).", "melt, quench and vibrations of the glass with PET-MAD, 6 runs (113 atoms): 1,947 to 2,046 s each on 4 vCPUs (AMD EPYC).", "r²SCAN relaxation of the glass in our DFT code, 6 runs (113 atoms): 136 to 338 s each on 16 vCPUs (AMD EPYC, Intel Xeon).", "levels of the glass in our DFT code, once with HSE06 and twice with dielectric-dependent PBE0, 6 runs (113 atoms): 216 to 600 s each on 16 vCPUs (AMD EPYC, Intel Xeon).", "melt and quench of the insulator on the channel with PET-MAD, 10 runs (288 atoms): 755 to 1,910 s each on 16 vCPUs (AMD EPYC, Intel Xeon).", "r²SCAN relaxation of the stack in our DFT code, 10 runs (384 atoms): 189 to 388 s each on 16 vCPUs (AMD EPYC, Intel Xeon)."]}